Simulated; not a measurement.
{"formula": "SbTeSe3", "space_group": "P2_1/m", "property": "plasma frequency and Fermi velocity", "method": {"name": "r²SCAN+rVV10", "program": "The DFT code and BoltzTraP2 26.3.1", "known_error": "In our tests on 28 metals, its plasma frequencies missed the measured ones by 13% in the median and were mostly too high, most of all in the magnets Fe and FeSn, at 1.7 and 2.6 times the measured."}, "notes": ["BoltzTraP2 interpolated the bands from 536 irreducible k-points. The sums over the Fermi surface are at 300 K, without spin–orbit coupling. The plasma frequency is Drude's, unscreened. All electrons are taken to have one mean free path λ, which isn't calculated. Correlations that make electrons heavier are left out."], "values": {"plasma_frequency_eV": 2.88, "rms_fermi_velocity_1e5_m_per_s": 5.09, "resistivity_times_mean_free_path_1e-16_ohm_m2": 31.4, "lowest_plasma_frequency_eV": 1.43, "highest_plasma_frequency_eV": 3.5, "resistivity_times_mean_free_path_along_best_axis_1e-16_ohm_m2": 21.6, "resistivity_times_mean_free_path_along_worst_axis_1e-16_ohm_m2": 113}, "structure": {"cell": {"a": 6.328, "b": 4.156, "c": 11.437, "beta": 97.55}, "sites": [["Sb", "2e", 0.257, 0.25, 0.0108], ["Te", "2e", 0.3717, 0.25, 0.3581], ["Se", "2e", 0.5635, 0.25, 0.834], ["Se", "2e", 0.7341, 0.25, 0.4579], ["Se", "2e", 0.9243, 0.25, 0.1348]], "relaxed_in": "r²SCAN+rVV10", "starting_structure": "a calculated one from the Alexandria database"}, "ground_state": {"method": "r²SCAN+rVV10", "program": "dft", "energy_above_hull_meV_per_atom": 109, "magnetic_order": "none"}, "notes_on_the_results": {"notes": ["The plasma frequency is 3.50 eV at 2° from c, 3.25 along b and 1.43 at 2° from the normal to the bc plane, with a root mean square of 2.88. On their own k-mesh, these sums have 0.36 states per eV and atom at the Fermi level.", "The resistivity times λ is 21.6 × 10⁻¹⁶ Ω m² along c, 24.7 along b and 113 normal to the bc plane, with a harmonic mean of 31.4."]}, "run_times": {"this_property": ["r²SCAN+rVV10 single point with band energies, 5 runs (10 atoms, 168 k-points): from 12 s (bands at 82 k-points) to 23 s (bands at 536 k-points) on 16 vCPUs (AMD EPYC), summing to 89 s.", "BoltzTraP2, band interpolation and Boltzmann transport, 3 runs (10 atoms, 3 bands): from 2 s (82 irreducible k-points) to 3 s (536 irreducible k-points) on 4 vCPUs (AMD EPYC), summing to 7 s.", "Together these used 24 vCPU-minutes."]}}